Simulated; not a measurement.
{"material": "amorphous SiO₂/largely crystalline HfO₂ with an oxide layer of 50% Al and 50% Bi", "family": "dipole layers between amorphous silica and largely crystalline hafnia", "design": {"dopant": "Bi", "codopant": "Al", "share": 50}, "added_cations_1e14_per_cm2": {"Al": 3.63, "Bi": 3.63}, "method": "Learned potentials made this structure. NEP89 quenched the two films, and PET-MAD relaxed them, and then, with every mass set to 25 u, melted the middle of the stack at 5000 K, held it at 3200 K for 4.5 ps, cooled it to 1400 K in 9 ps and then to 100 K, and relaxed it. r²SCAN at 500 eV (PAW, Γ point, dipole correction) then relaxed it for up to 12 steps, towards 0.12 eV/Å. Atoms tagged 0 stayed where the potentials put them, and those tagged 2 moved as one body. The undoped stacks' and crystalline oxides' values were calculated beforehand in the DFT code, with the same PAW files. A threshold shift is the vacuum step of a blank, which is the same stack with a layer of HfO₂, less this stack's.", "check_against_measurements": "This method missed its check: for six elements, differences between mean shifts were 0.32 V off, where 0.25 was allowed and predicting no change gives 0.44. That supports a large change's direction, and not its size. The other quantities are unchecked. Measured with Al alone, in other stacks: +40 mV for each 10¹⁴/cm² (Suarez-Segovia et al., IEEE Electron Device Letters), and +0.12 V for 0.56 nm of its oxide (Zheng et al., IEEE Transactions on Electron Devices, 2022). No measured shift was compared for Bi.", "limits": "There is no silicon channel, gate metal or fixed charge, and the layer was put at the interface by hand. The potentials have no explicit long-range electrostatics. PET-MAD's energies favour large dipoles more than r²SCAN's do, so it probably exaggerates differences between layers. The slab's free faces can set its gap. The melt's height is fixed by an assumed volume for each oxide, which the added thickness mostly repeats.", "note": "This is one small glass. Its step scatters from glass to glass by 0.6 to 1.2 V, depending on the layer, so only the mean of many is a prediction. A state's shares are as the DFT code divides it among the atoms, and another division would give other shares.", "zero_of_the_shifts": "The blank only adds HfO₂ to HfO₂, which should shift nothing, yet its vacuum step lies 0.26 ± 0.05 V from that of the stack with no layer, for an unknown cause. So the zero of these shifts is unsure by about that much, and those from the blank were mostly more negative than the measured ones.", "threshold_shift_of_all_cells_V": {"mean": -0.333, "standard_error": 0.073, "cells": 126, "mean_from_the_stack_with_no_layer": -0.07}, "r2SCAN": {"vacuum_step_hafnia_less_silica_eV": -1.824, "slab_gap_eV": 3.637, "highest_filled_state_shares": {"O": 0.91, "Si": 0.01, "Hf": 0.01, "Al": 0.02, "Bi": 0.06}, "lowest_empty_state_shares": {"O": 0.44, "Si": 0.01, "Hf": 0.06, "Al": 0.01, "Bi": 0.49}, "threshold_shift_V": -0.103, "largest_force_left_eV_per_angstrom": 0.087, "dopants": {"Al": {"effective_coordination_number": 3.92, "oxygen_bond_angstrom": 1.772, "share_of_its_oxygens_on_Si": 0.64, "share_of_its_oxygens_on_Hf": 0.21}, "Bi": {"effective_coordination_number": 3.67, "oxygen_bond_angstrom": 2.207, "share_of_its_oxygens_on_Si": 0.31, "share_of_its_oxygens_on_Hf": 0.54}}, "Si_O_Si_bridges": 42, "oxygens_on_one_Si": 12, "O_O_bonds": 0}, "structure_from_the_learned_potentials": {"cell_angstrom": [10.5, 10.5, 29.0], "elements": "O O O O Si O O Si Si Si O O Si O O O O Si Si O O O O O Si Si O Si O O O O O Si Si Si O Si Si Si Si O O O O O O Si O O O O O O O O O O Si Si Si O O Si O O Si O O O Si O O O O O Hf O O Hf O O O O Hf O O O O O O O Hf O Hf O Hf O O Hf O O Hf Hf Hf Hf O Hf Hf O O Hf O O Hf O O O O O O Hf Hf O Hf O O O O O Hf Hf Hf O O Hf O Hf O O Hf O O O Al O O O O O Bi Bi O Bi Al O O O O Bi O O Al Al", "tags": "10110100000110001001000101100101011111111000110110010101111011101001000121111222212212211111221112221112111221121212212121112112121222221221122211111111111111111111", "positions_angstrom": [[2.502, 6.716, 10.105], [8.428, 9.501, 7.379], [1.146, 2.588, 9.649], [9.75, 5.383, 13.291], [6.46, 1.243, 5.902], [7.456, 8.663, 9.678], [7.334, 5.438, 5.62], [0.918, 10.482, 6.417], [5.293, 10.36, 8.147], [8.407, 6.592, 6.078], [3.147, 2.494, 5.986], [0.926, 3.692, 12.254], [6.691, 9.846, 10.506], [2.041, 4.934, 5.956], [6.105, 4.55, 7.869], [6.341, 0.931, 7.495], [5.302, 10.301, 9.748], [0.314, 2.493, 8.229], [7.405, 8.448, 8.074], [1.658, 9.658, 10.347], [0.814, 1.424, 7.139], [8.409, 8.034, 5.247], [5.873, 8.886, 7.686], [5.912, 3.817, 12.348], [0.693, 5.272, 6.824], [4.141, 1.595, 13.897], [3.92, 2.161, 12.396], [3.574, 0.929, 6.031], [9.287, 2.164, 8.622], [4.979, 2.956, 10.015], [3.861, 0.274, 7.506], [3.358, 9.967, 12.16], [2.281, 0.068, 5.519], [0.529, 9.362, 9.227], [0.532, 5.301, 12.31], [0.677, 2.454, 11.238], [3.457, 4.55, 11.513], [0.969, 6.545, 9.624], [9.013, 1.222, 9.936], [6.116, 3.961, 13.951], [1.812, 10.156, 11.898], [7.872, 6.982, 7.57], [10.147, 10.115, 5.468], [5.003, 0.852, 5.233], [6.336, 9.315, 11.962], [0.046, 7.87, 9.568], [0.218, 3.897, 7.488], [4.567, 3.364, 11.555], [1.414, 1.221, 11.937], [9.927, 5.966, 6.052], [1.153, 6.205, 8.051], [4.867, 5.57, 9.73], [7.592, 0.254, 5.242], [8.113, 6.351, 15.27], [3.555, 4.084, 7.996], [9.884, 4.148, 16.024], [4.233, 6.994, 12.022], [5.022, 7.323, 16.41], [4.674, 5.854, 15.631], [6.264, 4.364, 6.238], [3.766, 6.027, 10.824], [9.868, 10.401, 9.604], [0.228, 5.588, 10.708], [4.898, 4.13, 8.91], [9.592, 2.085, 11.184], [6.743, 2.852, 5.788], [3.355, 4.049, 6.371], [1.667, 6.308, 12.857], [0.94, 9.397, 7.621], [4.732, 4.597, 5.682], [8.635, 9.6, 5.77], [7.562, 0.724, 10.402], [4.626, 9.518, 21.952], [3.252, 9.516, 18.107], [0.61, 7.829, 19.722], [4.952, 4.674, 16.667], [9.859, 4.354, 18.123], [7.395, 0.772, 23.712], [2.097, 9.516, 21.746], [0.855, 2.518, 23.334], [7.394, 7.774, 23.723], [7.004, 9.147, 15.191], [7.394, 4.267, 23.718], [4.951, 4.272, 23.76], [4.698, 0.607, 18.454], [4.951, 7.766, 23.763], [4.63, 2.52, 21.947], [8.29, 7.772, 20.002], [8.652, 0.78, 20.051], [8.612, 4.217, 20.028], [3.207, 4.307, 20.14], [0.933, 2.631, 17.732], [6.1, 2.519, 23.341], [9.873, 9.518, 21.955], [4.509, 4.429, 18.545], [0.649, 9.515, 17.896], [7.339, 2.385, 19.494], [4.953, 0.771, 23.763], [7.346, 6.027, 21.763], [6.098, 9.518, 23.344], [3.214, 6.014, 15.003], [0.076, 0.897, 15.925], [9.994, 0.775, 18.108], [0.849, 6.019, 23.337], [2.042, 2.544, 19.577], [1.863, 9.545, 19.599], [0.781, 0.869, 19.651], [3.512, 7.768, 22.232], [6.094, 6.019, 23.344], [3.156, 6.023, 18.18], [3.676, 2.511, 18.302], [8.759, 7.77, 22.245], [5.57, 6.355, 19.077], [7.344, 9.52, 21.759], [7.377, 5.857, 19.666], [4.629, 6.021, 21.944], [10.207, 4.272, 23.765], [0.753, 4.242, 19.66], [2.148, 7.772, 23.71], [5.041, 10.368, 16.435], [9.875, 6.022, 21.951], [1.734, 6.057, 19.609], [7.4, 9.641, 19.67], [3.267, 0.714, 20.077], [3.515, 4.27, 22.229], [4.246, 8.364, 14.141], [6.282, 1.779, 17.698], [2.101, 2.521, 21.746], [6.165, 4.021, 19.553], [2.148, 4.266, 23.703], [4.319, 7.745, 18.383], [3.516, 0.769, 22.229], [8.762, 4.271, 22.244], [10.208, 0.77, 23.763], [9.877, 2.522, 21.951], [0.853, 9.516, 23.336], [3.184, 7.805, 20.102], [8.765, 0.77, 22.241], [2.148, 0.767, 23.7], [8.822, 2.486, 18.056], [9.87, 7.821, 18.0], [2.098, 6.025, 21.75], [10.206, 7.767, 23.767], [7.35, 2.524, 21.757], [3.22, 6.868, 13.467], [2.806, 1.328, 14.752], [0.947, 9.473, 13.148], [5.168, 2.733, 14.638], [7.608, 3.676, 14.432], [8.618, 9.671, 18.029], [1.132, 2.78, 15.588], [8.61, 8.02, 14.29], [5.612, 5.455, 14.349], [1.289, 9.658, 15.283], [8.876, 4.874, 14.735], [10.067, 8.343, 15.868], [0.511, 6.11, 17.902], [5.752, 9.128, 18.718], [8.54, 6.005, 18.062], [6.686, 1.009, 15.661], [6.071, 0.803, 19.955], [5.203, 0.348, 13.872], [5.295, 8.846, 15.496], [4.813, 9.399, 12.784]]}, "structure_after_r2SCAN": {"cell_angstrom": [10.5, 10.5, 29.0], "elements": "O O O O Si O O Si Si Si O O Si O O O O Si Si O O O O O Si Si O Si O O O O O Si Si Si O Si Si Si Si O O O O O O Si O O O O O O O O O O Si Si Si O O Si O O Si O O O Si O O O O O Hf O O Hf O O O O Hf O O O O O O O Hf O Hf O Hf O O Hf O O Hf Hf Hf Hf O Hf Hf O O Hf O O Hf O O O O O O Hf Hf O Hf O O O O O Hf Hf Hf O O Hf O Hf O O Hf O O O Al O O O O O Bi Bi O Bi Al O O O O Bi O O Al Al", "tags": "10110100000110001001000101100101011111111000110110010101111011101001000121111222212212211111221112221112111221121212212121112112121222221221122211111111111111111111", "positions_angstrom": [[2.612, 6.665, 10.092], [8.428, 9.501, 7.379], [1.193, 2.571, 9.622], [9.994, 5.381, 13.301], [6.46, 1.243, 5.902], [7.521, 8.662, 9.66], [7.334, 5.438, 5.62], [0.918, 10.482, 6.417], [5.293, 10.36, 8.147], [8.407, 6.592, 6.078], [3.147, 2.494, 5.986], [1.117, 3.674, 12.193], [6.752, 9.832, 10.491], [2.041, 4.934, 5.956], [6.105, 4.55, 7.869], [6.341, 0.931, 7.495], [5.358, 10.31, 9.75], [0.314, 2.493, 8.229], [7.405, 8.448, 8.074], [1.801, 9.712, 10.284], [0.814, 1.424, 7.139], [8.409, 8.034, 5.247], [5.873, 8.886, 7.686], [6.223, 3.594, 12.168], [0.693, 5.272, 6.824], [4.476, 1.465, 13.842], [4.073, 2.153, 12.428], [3.574, 0.929, 6.031], [9.287, 2.164, 8.622], [4.949, 2.936, 9.983], [3.861, 0.274, 7.506], [3.442, 9.934, 12.224], [2.281, 0.068, 5.519], [0.609, 9.388, 9.235], [0.754, 5.277, 12.298], [0.777, 2.426, 11.215], [3.746, 4.618, 11.662], [1.068, 6.554, 9.623], [9.065, 1.225, 9.955], [6.533, 3.738, 13.754], [1.916, 10.133, 11.861], [7.872, 6.982, 7.57], [10.147, 10.115, 5.468], [5.003, 0.852, 5.233], [6.42, 9.177, 11.89], [0.172, 7.895, 9.637], [0.218, 3.897, 7.488], [4.743, 3.324, 11.557], [1.518, 1.206, 11.943], [9.927, 5.966, 6.052], [1.153, 6.205, 8.051], [4.953, 5.569, 9.711], [7.592, 0.254, 5.242], [8.385, 6.148, 15.264], [3.555, 4.084, 7.996], [10.247, 3.92, 15.9], [4.377, 7.104, 11.957], [5.511, 7.046, 16.205], [5.17, 5.583, 15.443], [6.264, 4.364, 6.238], [3.907, 6.053, 10.824], [9.945, 10.412, 9.638], [0.362, 5.605, 10.735], [4.898, 4.13, 8.91], [9.683, 2.084, 11.198], [6.743, 2.852, 5.788], [3.355, 4.049, 6.371], [1.906, 6.257, 12.876], [0.94, 9.397, 7.621], [4.732, 4.597, 5.682], [8.635, 9.6, 5.77], [7.628, 0.71, 10.45], [5.2, 9.149, 21.744], [3.796, 9.145, 17.914], [1.17, 7.472, 19.55], [5.545, 4.408, 16.452], [10.423, 3.99, 17.954], [7.969, 0.403, 23.504], [2.671, 9.148, 21.538], [1.429, 2.15, 23.126], [7.969, 7.406, 23.515], [7.366, 8.927, 14.942], [7.969, 3.898, 23.51], [5.526, 3.904, 23.552], [5.253, 0.264, 18.271], [5.526, 7.398, 23.555], [5.204, 2.152, 21.739], [8.868, 7.411, 19.802], [9.218, 0.396, 19.85], [9.179, 3.859, 19.838], [3.796, 3.962, 19.927], [1.504, 2.4, 17.436], [6.674, 2.15, 23.133], [10.448, 9.149, 21.747], [5.083, 4.075, 18.317], [1.18, 9.131, 17.695], [7.902, 2.02, 19.29], [5.527, 0.402, 23.555], [7.92, 5.658, 21.555], [6.673, 9.149, 23.136], [3.674, 5.694, 14.878], [0.436, 0.503, 15.795], [10.486, 0.37, 17.917], [1.424, 5.65, 23.129], [2.604, 2.207, 19.333], [2.418, 9.193, 19.387], [1.364, 0.538, 19.379], [4.086, 7.4, 22.024], [6.668, 5.651, 23.136], [3.717, 5.664, 17.967], [4.254, 2.166, 18.104], [9.333, 7.402, 22.037], [6.128, 6.004, 18.889], [7.919, 9.151, 21.551], [7.928, 5.487, 19.47], [5.203, 5.652, 21.736], [10.781, 3.904, 23.557], [1.334, 3.872, 19.491], [2.722, 7.403, 23.502], [5.501, 10.118, 16.27], [10.449, 5.654, 21.743], [2.312, 5.694, 19.41], [7.938, 9.272, 19.472], [3.829, 0.352, 19.878], [4.089, 3.901, 22.021], [4.437, 8.211, 14.135], [6.863, 1.415, 17.51], [2.676, 2.152, 21.538], [6.747, 3.667, 19.311], [2.722, 3.897, 23.495], [4.874, 7.387, 18.199], [4.091, 0.4, 22.021], [9.337, 3.902, 22.036], [10.782, 0.402, 23.555], [10.452, 2.154, 21.743], [1.428, 9.148, 23.128], [3.745, 7.434, 19.905], [9.339, 0.401, 22.033], [2.722, 0.398, 23.492], [9.405, 2.119, 17.891], [10.388, 7.423, 17.874], [2.673, 5.656, 21.542], [10.78, 7.398, 23.559], [7.924, 2.156, 21.549], [3.5, 6.698, 13.465], [3.237, 1.215, 14.832], [1.009, 9.406, 13.043], [5.612, 2.538, 14.49], [8.028, 3.461, 14.219], [9.145, 9.285, 17.843], [1.398, 2.399, 15.276], [8.986, 7.692, 14.127], [6.05, 5.256, 14.107], [1.617, 9.284, 15.125], [9.185, 4.692, 14.723], [10.498, 7.96, 15.695], [1.074, 5.753, 17.735], [6.294, 8.783, 18.516], [9.098, 5.658, 17.89], [7.117, 0.716, 15.392], [6.637, 0.446, 19.775], [5.451, 0.172, 13.724], [5.683, 8.604, 15.343], [4.892, 9.186, 12.686]]}, "run_times": ["melt and quench of 2 cells with the learned potential PET-MAD, 64 runs (164 atoms): 3,528 to 5,524 s each on 4 vCPUs (AMD EPYC).", "r²SCAN relaxation, 128 runs (164 atoms): 132 to 892 s each on 16 vCPUs (AMD EPYC, Intel Xeon).", "HSE06 single point, 4 runs (164 atoms): 434 to 742 s each on 16 vCPUs (AMD EPYC, Intel Xeon)."]}